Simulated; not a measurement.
{"formula": "CaLaCrMoO6", "space_group": "Pc", "property": "relaxed structure and formation energy", "method": {"name": "r²SCAN+U (U = 1 eV on Cr and 2.7 eV on Mo)", "program": "dft", "known_error": "On oxides and halides with a U in our tests, it missed measured formation enthalpies by 0.03 eV per atom and volumes by 1% on average. Its competing phases and elements may have used any of our builds. Put on one zero, their energies agreed within 0.13 meV per atom in nine of ten, but about one magnetic run in fifty ended in another state."}, "notes": ["A learned potential took the relaxation's first steps, and DFT finished it. No distortion of lower symmetry was looked for, except any that an order of spins or orbitals brings, so the crystal may be unstable against one.", "The hull is built from a list of measured and predicted phases of these elements, in the same method. Most of those were relaxed by a learned potential and then loosely by DFT, which in a few left the potential's cell as it was.", "The energies of the metals with a U, and of O₂, F₂ and Cl₂, each have a shift that is fitted to measured formation enthalpies.", "A label such as O1 counts that element's sites, in the structure's order.", "The formation energy is relative to fcc Ca, double hcp La, Cr's fitted energy, Mo's fitted energy and O₂'s fitted energy.", "Our list of phases has no other structure of this formula, so none was compared.", "The relaxed crystal is itself among the listed phases, one from the Materials Project.", "The gap in r²SCAN+U may be too narrow, but a U on Mo or W can also open a gap in a crystal that is really a metal.", "r²SCAN+U can choose the wrong magnetic order, or give one to a crystal that really has none."], "caution": "Some of these results are doubtful; see the notes after them.", "values": {"formation_energy_eV_per_atom": -2.899, "energy_above_hull_meV_per_atom": 19, "band_gap_eV": 1.32, "gap_is_direct": false, "least_direct_gap_eV": 1.34, "density_g_per_cm3": 5.87, "volume_Å3_per_atom": 11.97, "magnetic_order": "ferrimagnetic", "kind_of_order_is_decided_in_this_method": true, "net_moment_μB_per_formula_unit": 1.0, "dimensions_of_bonding": 3, "is_polar": true, "nearest_neighbours_Å": {"Cr–O": 1.96, "Mo–O": 2.0, "Ca–O": 2.37, "La–O": 2.39}, "neighbours": {"Ca": "8 O at 2.37 to 2.75 Å [2 more O at 3.18 to 3.22 Å]", "La": "10 O (8 at 2.39 to 2.77 and 2 at 3.13 to 3.14 Å) [2 more O at 3.28 to 3.38 Å]", "Cr": "6 O at 1.96 to 2.02 Å [CrO₆ octahedron]", "Mo": "6 O at 2.00 to 2.09 Å [MoO₆ octahedron]", "O1 and O3": "1 Cr at 1.96 to 2.01 Å, 1 Mo at 2.01 to 2.07 Å (Cr–O–Mo 153 to 156°), 1 La at 2.39 to 2.43 Å and 2 Ca at 2.58 to 2.75 Å", "O2 and O6": "1 Cr at 1.97 to 2.02 Å, 1 Mo at 2.02 to 2.09 Å (Cr–O–Mo 151 to 153°), 1 Ca at 2.37 to 2.40 Å and 2 La at 2.64 to 2.77 Å", "O4": "1 Cr at 1.99 Å, 1 Mo at 2.00 Å (Cr–O–Mo 152°), 1 Ca at 2.38 Å and 2 La at 2.56 and 3.13 Å", "O5": "1 Cr at 1.98 Å, 1 Mo at 2.00 Å (Cr–O–Mo 155°), 1 La at 2.42 Å and 1 Ca at 2.46 Å"}, "shortest_distances_of_other_pairs_Å": {"Ca–Cr": 3.19, "Ca–Mo": 3.2, "La–Cr": 3.22, "La–Mo": 3.25, "Ca–La": 3.8, "Cr–Mo": 3.87}, "lowest_mixture_of_other_formulas": [{"formula": "CaMoO3", "space_group": "P2_1/c", "share_of_atoms": 0.5, "formation_energy_eV_per_atom": -2.637, "structure_is_from": "the Materials Project"}, {"formula": "LaCrO3", "space_group": "Pnma", "share_of_atoms": 0.5, "formation_energy_eV_per_atom": -3.199, "structure_is_from": "the Materials Project"}], "energy_above_that_mixture_meV_per_atom": 19}, "structure": {"cell": {"a": 5.518, "b": 5.595, "c": 9.573, "beta": 125.93}, "sites": [["Ca", "2a", 0, 0.2031, 0], ["La", "2a", 0.4812, 0.286, 0.5042], ["Cr", "2a", 0.7375, 0.2502, 0.2511], ["Mo", "2a", 0.2393, 0.2497, 0.7524], ["O", "2a", 0.0643, 0.0364, 0.2905], ["O", "2a", 0.402, 0.4585, 0.2086], ["O", "2a", 0.4889, 0.0307, 0.7067], ["O", "2a", 0.5761, 0.2661, 1.0029], ["O", "2a", 0.9111, 0.2274, 0.4996], ["O", "2a", 0.9853, 0.4639, 0.7997]], "relaxed_in": "r²SCAN+U (U = 1 eV on Cr and 2.7 eV on Mo)", "before_relaxation": {"source": "a calculated one from the Materials Project", "space_group": "Pc", "cell": {"a": 5.538, "b": 5.739, "c": 9.595, "beta": 125.08}, "sites": [["Ca", "2a", 0, 0.2018, 0], ["La", "2a", 0.4717, 0.2916, 0.4994], ["Cr", "2a", 0.7333, 0.2506, 0.2483], ["Mo", "2a", 0.2357, 0.2478, 0.75], ["O", "2a", 0.0689, 0.0484, 0.2951], ["O", "2a", 0.3947, 0.4514, 0.2019], ["O", "2a", 0.4801, 0.0345, 0.7023], ["O", "2a", 0.5795, 0.2793, 0.9992], ["O", "2a", 0.8962, 0.2178, 0.4987], ["O", "2a", 0.9876, 0.4581, 0.7978]]}}, "notes_on_the_results": {"notes": ["Through its 8 O, Ca shares faces with 1 La, 1 Cr and 1 Mo, edges with 4 La, 2 Cr and 2 Mo, and corners with 4 Ca, 1 La, 1 Cr and 1 Mo. Through its 10 O, La shares faces with 1 Ca, 2 Cr and 2 Mo, edges with 4 Ca, 2 Cr and 2 Mo, and corners with 1 Ca and 8 La. Through its 6 O, Cr shares faces with 1 Ca and 2 La, edges with 2 Ca and 2 La, and corners with 1 Ca and 6 Mo. Through its 6 O, Mo shares faces with 1 Ca and 2 La, edges with 2 Ca and 2 La, and corners with 1 Ca and 6 Cr.", "Occupations of the d shells' natural orbitals, out of 1 for each spin, with U = 1 eV on Cr and 2.7 eV on Mo: Cr, majority 0.98 × 3, 0.30, 0.28 and minority 0.25, 0.23, 0.12, 0.11, 0.10; Mo, majority 0.97, 0.96, 0.37, 0.33, 0.29 and minority 0.33, 0.32, 0.24, 0.19, 0.18.", "The electrons with a U may settle in several states, and this is the lowest that a search found in this cell.", "The band gap is indirect, from a point near k = (0.5, 0.44, −1) to Γ. Both edges of the gap belong to the minority spin. The least direct gap within one spin lies at a point near k = (0.5, 0.44, −1). Here k is in the reciprocal axes of the conventional cell."]}, "run_times": {"relaxation_and_ground_state": ["The learned potential PET-OMat, first guess at the structure, which DFT may not use (20 atoms): 10 s on 4 vCPUs (Intel Xeon).", "r²SCAN+U single point, 10 runs (20 atoms): from 16 s (36 k-points, light settings) to 54 s (36 k-points, spin-polarised) on 4 vCPUs (AMD EPYC), summing to 5.8 min.", "r²SCAN+U single point, 18 runs (spin-polarised): from 15 s (20 atoms, 36 k-points, light settings) to 43 s (20 atoms, 160 k-points) on 16 vCPUs (AMD EPYC), summing to 7.0 min.", "r²SCAN+U search for the lowest filling of the orbitals, 2 runs (20 atoms, 12 k-points, spin-polarised, light settings): 26 s to 9.6 min each on 4 vCPUs (AMD EPYC).", "r²SCAN+U relaxation, 3 runs (spin-polarised): from 31 s (20 atoms, 36 k-points, 7 steps) to 77 s (40 atoms, 24 k-points, 8 steps) on 16 vCPUs (AMD EPYC), summing to 2.4 min.", "r²SCAN+U single point with band energies, 5 runs (20 atoms, 160 k-points, spin-polarised): from 27 s (bands at 8 k-points) to 58 s (bands at 92 k-points) on 16 vCPUs (AMD EPYC), summing to 3.3 min.", "Together these used 4.5 vCPU-hours."]}}